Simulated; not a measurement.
{"material": "VSi₂ on AlSb(110)", "family": "semiconductors under one contact", "design": {"semiconductor": "AlSb", "face": "(110)", "contact": "VSi2"}, "name": "VSi₂ on AlSb(110)", "semiconductor": "AlSb", "semiconductor_face": "(110)", "contact": "VSi2", "contact_structure": "CrSi₂ type", "contact_space_group": "P6_222", "spin": "none, so any magnetic order is left out", "terminating_element": null, "segregated_element": null, "method": "Periodic cells of alternating semiconductor and contact, each with two interfaces and its own orientation of the contact, which takes the strain. The learned potential PET-MAD chose each cell's endings and arrangement. Our DFT code then relaxed all but the semiconductor's middle in r²SCAN (PAW, 480 eV). A barrier joins r²SCAN's Fermi level to the bulk's HSE06 band edges through the electrostatic potential in that middle, with spin–orbit coupling in the valence edge. It and the interface energy are means of the cell's two interfaces. The interface energy is against the bulk semiconductor and the strained contact, whose strain energy is the learned potential's, at the chemical potentials given, which are in the middle of any range that is left free, and against the pure element for any added atoms. That with no reservoir has each cell at the potentials that favour it least, of those that the two crystals allow. A relaxation has settled once its forces are under 0.12 eV/Å and the next step promises under 0.03 eV, or once they are under 0.35 eV/Å and two steps have gained under 0.03 eV.", "check_against_measurements": {"summary": "The calculated electron barriers were compared with 84 published values, for cleanly laid metals and a few silicides on 16 semiconductors, and their difference between two semiconductors under one contact was 0.42 eV off (root mean square), or 0.38 eV without two partly finished cases. Diamond, SiC, GaN and ZnO were then set aside, as their barriers had been 0.6 to 1.2 eV off in separate checks of changing the contact, and on the other eleven it was 0.30 eV off, against 0.58 eV for predicting none, with barriers that were 0.16 eV too low on average, and nearly 0.4 eV on ZnS, ZnTe and CdTe. The difference between two contacts on one III–V crystal was worse than predicting none, and so was that between two nitrides or other such compounds on Si or Ge. On Ge, counting a later comparison, six of the seven contacts that were calculated under 0.35 eV measure 0.49 to 0.60. The ordered alloys, InAs, GaSb, AlSb, AlP, BP, BAs, BeTe, CdSe, the polar faces of CdS, compound contacts on any of these but Si and Ge, hole barriers, interface energies and the effect of changing the face are unchecked.", "properties": {"electron barrier": {"bar": "missed, with an error in a change of 0.42 eV, against a bar of 0.40 and 1.50 for predicting no change, once two partly finished cases are counted", "least_change_taken_as_resolved": "0.45 eV"}}, "failed": {"a barrier's change between two contacts on one III–V crystal": "an error in a change of 0.22 eV, against a bar of 0.40 and 0.17 for predicting no change", "a barrier's change between two nitrides or other such compounds on Si or Ge": "an error in a change of 0.36 eV, against a bar of 0.40 and 0.26 for predicting no change"}}, "notes": ["every interface is clean and at 0 K; the search lets the outer 3 to 4 Å of each crystal mix, which for a reactive metal can take up most or all of the contact, as that may be only 11 Å thick", "the search is short and can miss the lowest arrangement, and the barriers have no image lowering or band bending", "the k-mesh is shifted to leave out the zone's centre, so states at a band's very edge aren't sampled; a negative barrier means that the Fermi level lies in the band, and its size is rough", "VASP supplied the band edges' small steps from the k-mesh to the true extrema, and the spin–orbit shift"], "electron_barrier_eV": 0.76, "hole_barrier_eV": 0.81, "hse06_band_gap_eV": 1.57, "interface_energy_J_per_m2": 1.35, "interface_energy_with_no_reservoir_J_per_m2": 1.59, "values_are": "means over the cells", "cells_without_a_result": 0, "barrier_standard_error_eV": 0.1, "barrier_standard_error_is": "from the 0.14 eV by which such a contact's cells usually scatter", "chemical_potentials_against_the_elements_eV": {"Al": -0.27, "Sb": -0.27, "V": -0.7, "Si": -0.35}, "cells": [{"contact_face": "(10-10)", "contact_strains_percent": [-2.3, -3.5], "area_angstrom2": 54.0, "formula": "Al24Sb24Si40V22", "electron_barrier_eV": 0.73, "hole_barrier_eV": 0.84, "interface_energy_J_per_m2": 1.22, "k_mesh": [4, 4, 1], "largest_force_eV_per_angstrom": 0.052, "relaxation_settled": true, "thickest_mixed_layer_angstrom": 0.0, "contact_atoms": 62, "contact_atoms_over_3.6_angstrom_from_the_semiconductors": 38, "structure_from_the_learned_potential": {"lattice_angstrom": [[4.37, 6.18, 0.0], [-4.37, 6.18, 0.0], [-0.191, -3.102, 39.668]], "species": ["V", "V", "Si", "Si", "Si", "Si", "Si", "Si", "V", "V", "V", "V", "Si", "Si", "Al", "Al", "Sb", "Sb", "Sb", "Sb", "Al", "Al", "Al", "Al", "Sb", "Sb", "Al", "Al", "Sb", "Sb", "Al", "Al", "Sb", "Sb", "Al", "Al", "Sb", "Sb", "Al", "Al", "Sb", "Sb", "Al", "Al", "Sb", "Sb", "Al", "Al", "Sb", "Sb", "Sb", "Sb", "Al", "Al", "Al", "Al", "Sb", "Sb", "Sb", "Sb", "Al", "Al", "Si", "Si", "V", "V", "V", "V", "Si", "Si", "Si", "Si", "Si", "Si", "V", "V", "Si", "Si", "Si", "Si", "Si", "Si", "V", "V", "V", "V", "Si", "Si", "Si", "Si", "Si", "Si", "V", "V", "Si", "Si", "Si", "Si", "Si", "Si", "V", "V", "V", "V", "Si", "Si", "Si", "Si", "Si", "Si"], "cartesian_positions_angstrom": [[1.188, 3.831, -15.887], [1.188, 10.011, -15.887], [2.316, 7.972, -15.226], [-2.054, 7.972, -15.226], [0.046, 5.888, -15.213], [0.046, 12.069, -15.213], [-0.974, 10.027, -14.532], [-0.974, 3.846, -14.531], [-2.149, 5.921, -13.96], [2.222, 5.921, -13.96], [0.107, 1.74, -13.928], [0.107, 7.92, -13.928], [1.237, 3.803, -13.324], [1.237, 9.984, -13.324], [-0.014, 11.894, -12.392], [-0.014, 5.713, -12.393], [2.336, 7.886, -12.059], [-2.034, 7.886, -12.059], [0.003, 10.846, -9.875], [0.003, 4.666, -9.875], [-2.179, 3.118, -9.737], [2.191, 3.119, -9.738], [0.002, 12.347, -7.655], [0.002, 6.167, -7.655], [2.188, 7.7, -7.63], [-2.182, 7.7, -7.63], [-2.185, 9.27, -5.463], [-2.185, 3.09, -5.463], [0.0, 10.816, -5.463], [0.0, 4.635, -5.463], [0.0, 0.0, -3.278], [0.0, 6.18, -3.278], [-2.185, 7.725, -3.278], [2.185, 7.725, -3.278], [-2.185, 9.27, -1.092], [-2.185, 3.09, -1.092], [0.0, 10.816, -1.092], [0.0, 4.635, -1.092], [0.0, 0.0, 1.092], [0.0, 6.18, 1.092], [-2.185, 7.725, 1.092], [2.185, 7.725, 1.092], [2.185, 3.09, 3.278], [-2.185, 3.09, 3.278], [0.0, 10.816, 3.278], [0.0, 4.635, 3.278], [0.0, 0.0, 5.463], [0.0, 6.18, 5.463], [-2.185, 7.725, 5.463], [2.185, 7.725, 5.463], [-0.004, 4.609, 7.629], [-0.004, 10.789, 7.629], [-2.191, 9.256, 7.654], [2.179, 9.256, 7.654], [-0.004, 6.207, 9.736], [-0.004, 0.027, 9.736], [2.186, 7.752, 9.874], [-2.184, 7.752, 9.874], [-0.156, 10.96, 12.053], [-0.156, 4.78, 12.053], [2.191, 8.798, 12.39], [-2.179, 8.797, 12.391], [-3.428, 6.88, 13.324], [0.943, 6.88, 13.324], [-2.3, 4.817, 13.93], [2.07, 4.817, 13.93], [-0.041, 2.818, 13.962], [-0.041, 8.998, 13.962], [-1.217, 6.925, 14.527], [3.154, 6.925, 14.528], [2.133, 8.966, 15.215], [-2.237, 8.966, 15.215], [-0.138, 11.048, 15.229], [-0.138, 4.868, 15.229], [-3.38, 6.908, 15.888], [0.99, 6.909, 15.888], [-0.106, 8.98, 16.54], [-0.106, 2.8, 16.54], [-2.273, 4.841, 16.535], [2.097, 4.841, 16.535], [3.176, 6.912, 17.134], [-1.194, 6.912, 17.133], [-0.102, 11.027, 17.867], [-0.102, 4.846, 17.867], [-2.28, 8.978, 17.869], [2.09, 8.978, 17.869], [-3.376, 6.913, 18.554], [0.994, 6.913, 18.554], [2.064, 4.851, 19.186], [-2.306, 4.851, 19.186], [-0.078, 8.974, 19.188], [-0.078, 2.794, 19.188], [3.178, 6.911, 19.835], [-1.192, 6.911, 19.835], [-2.305, 8.974, 20.481], [2.065, 8.974, 20.481], [-0.077, 11.031, 20.482], [-0.077, 4.851, 20.482], [0.993, 6.913, 21.115], [-3.377, 6.913, 21.115], [2.089, 4.846, 21.801], [-2.281, 4.846, 21.801], [-0.102, 2.798, 21.802], [-0.102, 8.979, 21.802], [3.181, 6.913, 22.535], [-1.189, 6.913, 22.535], [-0.11, 4.842, 23.135], [-0.11, 11.022, 23.135], [-2.277, 8.981, 23.131], [2.093, 8.981, 23.131]]}, "structure_relaxed_in_r2scan": {"lattice_angstrom": [[4.37, 6.18, 0.0], [-4.37, 6.18, 0.0], [-0.21, -3.104, 39.665]], "species": ["V", "V", "Si", "Si", "Si", "Si", "Si", "Si", "V", "V", "V", "V", "Si", "Si", "Al", "Al", "Sb", "Sb", "Sb", "Sb", "Al", "Al", "Al", "Al", "Sb", "Sb", "Al", "Al", "Sb", "Sb", "Al", "Al", "Sb", "Sb", "Al", "Al", "Sb", "Sb", "Al", "Al", "Sb", "Sb", "Al", "Al", "Sb", "Sb", "Al", "Al", "Sb", "Sb", "Sb", "Sb", "Al", "Al", "Al", "Al", "Sb", "Sb", "Sb", "Sb", "Al", "Al", "Si", "Si", "V", "V", "V", "V", "Si", "Si", "Si", "Si", "Si", "Si", "V", "V", "Si", "Si", "Si", "Si", "Si", "Si", "V", "V", "V", "V", "Si", "Si", "Si", "Si", "Si", "Si", "V", "V", "Si", "Si", "Si", "Si", "Si", "Si", "V", "V", "V", "V", "Si", "Si", "Si", "Si", "Si", "Si"], "cartesian_positions_angstrom": [[1.204, 3.835, -15.867], [1.204, 10.016, -15.867], [2.347, 7.978, -15.235], [-2.023, 7.978, -15.235], [0.048, 5.894, -15.208], [0.048, 12.074, -15.208], [-0.963, 10.035, -14.51], [-0.963, 3.855, -14.51], [-2.15, 5.949, -13.958], [2.22, 5.949, -13.958], [0.13, 1.735, -13.922], [0.13, 7.915, -13.923], [1.241, 3.818, -13.323], [1.241, 9.998, -13.323], [-0.052, 11.862, -12.388], [-0.052, 5.681, -12.388], [2.323, 7.91, -12.065], [-2.047, 7.91, -12.065], [-0.008, 10.842, -9.869], [-0.008, 4.662, -9.869], [-2.187, 3.119, -9.747], [2.184, 3.119, -9.747], [-0.002, 12.349, -7.657], [-0.002, 6.169, -7.657], [2.183, 7.706, -7.621], [-2.188, 7.706, -7.621], [-2.185, 9.27, -5.463], [-2.185, 3.09, -5.463], [0.0, 10.816, -5.463], [0.0, 4.635, -5.463], [0.0, 0.0, -3.278], [0.0, 6.18, -3.278], [-2.185, 7.725, -3.278], [2.185, 7.725, -3.278], [-2.185, 9.27, -1.092], [-2.185, 3.09, -1.092], [0.0, 10.816, -1.092], [0.0, 4.635, -1.092], [0.0, 0.0, 1.092], [0.0, 6.18, 1.092], [-2.185, 7.725, 1.092], [2.185, 7.725, 1.092], [2.185, 3.09, 3.278], [-2.185, 3.09, 3.278], [0.0, 10.816, 3.278], [0.0, 4.635, 3.278], [0.0, 0.0, 5.463], [0.0, 6.18, 5.463], [-2.185, 7.725, 5.463], [2.185, 7.725, 5.463], [0.003, 4.613, 7.621], [0.003, 10.793, 7.621], [-2.182, 9.257, 7.658], [2.188, 9.257, 7.658], [0.005, 6.202, 9.749], [0.005, 0.022, 9.749], [2.197, 7.746, 9.868], [-2.173, 7.746, 9.868], [-0.137, 10.987, 12.064], [-0.137, 4.807, 12.064], [2.238, 8.762, 12.388], [-2.132, 8.762, 12.388], [-3.423, 6.895, 13.324], [0.947, 6.895, 13.324], [-2.313, 4.812, 13.924], [2.058, 4.812, 13.924], [-0.032, 2.846, 13.96], [-0.032, 9.027, 13.96], [-1.219, 6.932, 14.511], [3.151, 6.932, 14.511], [2.141, 8.971, 15.209], [-2.229, 8.971, 15.209], [-0.159, 11.055, 15.237], [-0.159, 4.874, 15.237], [-3.384, 6.912, 15.868], [0.986, 6.912, 15.868], [-0.106, 8.987, 16.519], [-0.106, 2.806, 16.519], [-2.286, 4.844, 16.517], [2.084, 4.844, 16.517], [3.174, 6.916, 17.13], [-1.196, 6.916, 17.13], [-0.108, 11.029, 17.855], [-0.108, 4.848, 17.855], [-2.283, 8.982, 17.855], [2.088, 8.982, 17.855], [-3.38, 6.914, 18.547], [0.99, 6.914, 18.547], [2.063, 4.847, 19.184], [-2.307, 4.847, 19.184], [-0.084, 8.982, 19.185], [-0.084, 2.801, 19.185], [3.175, 6.912, 19.833], [-1.195, 6.912, 19.833], [-2.305, 8.982, 20.481], [2.065, 8.982, 20.481], [-0.083, 11.027, 20.482], [-0.083, 4.847, 20.482], [0.991, 6.914, 21.119], [-3.379, 6.914, 21.119], [2.088, 4.848, 21.811], [-2.282, 4.848, 21.811], [-0.107, 2.802, 21.811], [-0.107, 8.982, 21.811], [3.176, 6.915, 22.536], [-1.194, 6.915, 22.536], [-0.104, 4.843, 23.149], [-0.104, 11.023, 23.149], [-2.284, 8.986, 23.147], [2.086, 8.986, 23.147]]}}, {"contact_face": "(10-10)", "contact_strains_percent": [-2.3, -3.5], "area_angstrom2": 81.0, "formula": "Al40Sb39Si59V33", "electron_barrier_eV": 0.79, "hole_barrier_eV": 0.78, "interface_energy_J_per_m2": 1.49, "k_mesh": [4, 4, 1], "largest_force_eV_per_angstrom": 0.056, "relaxation_settled": true, "thickest_mixed_layer_angstrom": 0.0, "contact_atoms": 92, "contact_atoms_over_3.6_angstrom_from_the_semiconductors": 58, "structure_from_the_learned_potential": {"lattice_angstrom": [[4.37, 6.18, 0.0], [-8.74, 6.18, 0.0], [0.698, 3.953, 42.052]], "species": ["V", "V", "V", "Si", "Si", "Si", "Si", "Si", "Si", "Si", "Si", "Si", "V", "V", "V", "V", "V", "V", "Si", "Si", "Al", "Al", "Al", "Al", "Sb", "Sb", "Sb", "Sb", "Sb", "Sb", "Al", "Al", "Al", "Al", "Sb", "Al", "Sb", "Al", "Sb", "Sb", "Sb", "Al", "Sb", "Al", "Al", "Al", "Al", "Al", "Sb", "Sb", "Sb", "Al", "Al", "Al", "Sb", "Sb", "Sb", "Al", "Al", "Al", "Sb", "Sb", "Sb", "Al", "Al", "Al", "Sb", "Sb", "Sb", "Al", "Al", "Al", "Sb", "Sb", "Sb", "Al", "Al", "Al", "Sb", "Sb", "Sb", "Sb", "Al", "Sb", "Sb", "Al", "Al", "Al", "Al", "Al", "Sb", "Sb", "Sb", "Sb", "Sb", "Sb", "Al", "Al", "Al", "Si", "Si", "Si", "V", "V", "V", "V", "V", "V", "Si", "Si", "Si", "Si", "Si", "Si", "Si", "Si", "Si", "V", "V", "V", "Si", "Si", "Si", "Si", "Si", "Si", "Si", "Si", "Si", "V", "V", "V", "V", "V", "V", "Si", "Si", "Si", "Si", "Si", "Si", "Si", "Si", "Si", "V", "V", "V", "Si", "Si", "Si", "Si", "Si", "Si", "Si", "Si", "Si", "V", "V", "V", "V", "V", "V", "Si", "Si", "Si", "Si", "Si", "Si", "Si", "Si", "Si"], "cartesian_positions_angstrom": [[-0.181, 5.035, -18.195], [-7.461, 7.098, -18.19], [-1.623, 9.162, -18.176], [-4.654, 11.521, -17.531], [-4.434, 4.754, -17.531], [1.36, 6.76, -17.503], [-3.158, 7.406, -17.474], [-1.721, 3.304, -17.463], [-5.913, 8.85, -17.464], [-6.732, 5.06, -16.901], [0.529, 3.019, -16.812], [-0.894, 7.056, -16.699], [-1.038, 1.175, -16.269], [-3.718, 2.739, -16.268], [-5.123, 6.779, -16.241], [-3.948, 9.488, -16.219], [-2.487, 5.321, -16.21], [2.155, 4.733, -16.18], [-7.457, 7.122, -15.625], [-1.64, 9.261, -15.602], [1.122, 6.915, -14.873], [-3.103, 7.49, -14.682], [-5.883, 8.748, -14.553], [-1.866, 2.989, -14.485], [-4.6, 11.459, -14.389], [-4.427, 4.833, -14.31], [0.208, 4.588, -14.12], [-2.209, 7.59, -12.098], [-6.425, 7.802, -12.038], [-2.15, 1.745, -12.016], [0.09, 6.246, -11.974], [0.029, 0.2, -11.945], [-4.38, 6.07, -11.829], [-2.258, 9.2, -9.914], [-4.341, 10.867, -9.878], [-6.517, 9.321, -9.849], [0.045, 4.676, -9.807], [-2.155, 3.148, -9.758], [-4.428, 4.514, -9.73], [-2.214, 7.712, -7.678], [-6.543, 7.755, -7.671], [-8.706, 6.182, -7.644], [2.214, 7.713, -7.637], [-4.398, 6.174, -7.627], [0.001, 6.207, -7.623], [-2.185, 9.27, -5.463], [-6.555, 9.27, -5.463], [-2.185, 3.09, -5.463], [-4.37, 4.635, -5.463], [-4.37, 10.816, -5.463], [0.0, 4.635, -5.463], [-4.37, 6.18, -3.278], [-4.37, 12.361, -3.278], [0.0, 6.18, -3.278], [-2.185, 7.725, -3.278], [-6.555, 7.725, -3.278], [2.185, 7.725, -3.278], [-2.185, 9.27, -1.092], [-6.555, 9.27, -1.092], [-2.185, 3.09, -1.092], [-4.37, 4.635, -1.092], [-4.37, 10.816, -1.092], [0.0, 4.635, -1.092], [-4.37, 6.18, 1.092], [-8.74, 6.18, 1.092], [0.0, 6.18, 1.092], [-2.185, 7.725, 1.092], [-6.555, 7.725, 1.092], [2.185, 7.725, 1.092], [-2.185, 9.27, 3.278], [-6.555, 9.27, 3.278], [-2.185, 3.09, 3.278], [-4.37, 4.635, 3.278], [-4.37, 10.816, 3.278], [0.0, 4.635, 3.278], [-4.37, 6.18, 5.463], [-8.74, 6.18, 5.463], [0.0, 6.18, 5.463], [-2.185, 7.725, 5.463], [-6.555, 7.725, 5.463], [2.185, 7.725, 5.463], [-4.42, 10.706, 7.56], [-2.159, 9.324, 7.587], [-4.323, 4.653, 7.653], [-0.009, 4.647, 7.668], [-2.162, 3.066, 7.679], [2.109, 3.04, 7.685], [-4.32, 6.384, 9.683], [-4.378, 12.186, 9.716], [-0.021, 6.304, 9.752], [-2.138, 7.93, 9.831], [-6.65, 7.65, 9.884], [-2.096, 1.512, 9.887], [-4.322, 4.974, 12.026], [-4.39, 10.725, 12.068], [-0.463, 5.26, 12.187], [-1.807, 9.072, 12.298], [-1.487, 2.312, 12.414], [-7.514, 7.536, 12.509], [1.977, 4.896, 13.344], [0.595, 8.797, 13.363], [-5.222, 7.026, 13.388], [-6.853, 5.271, 13.977], [-2.277, 4.453, 14.004], [-3.7, 8.702, 14.025], [-1.063, 7.255, 14.038], [3.63, 6.545, 14.061], [0.36, 3.213, 14.068], [-6.04, 9.01, 14.642], [1.28, 6.897, 14.704], [-4.564, 4.867, 14.827], [-2.998, 6.585, 15.198], [-1.775, 9.354, 15.243], [-1.53, 2.424, 15.3], [-7.59, 7.318, 15.303], [-4.425, 10.688, 15.306], [-0.352, 5.235, 15.326], [-3.849, 2.802, 15.982], [1.986, 4.869, 15.978], [-5.281, 6.935, 15.989], [-3.701, 8.677, 16.608], [3.578, 6.608, 16.624], [-2.276, 4.545, 16.626], [-1.069, 7.248, 16.611], [-6.863, 5.198, 16.619], [0.402, 3.135, 16.636], [-4.569, 4.871, 17.297], [-6.017, 8.994, 17.231], [1.255, 6.924, 17.246], [-4.433, 10.715, 17.951], [-1.534, 2.466, 17.963], [-2.986, 6.593, 17.958], [-1.787, 9.33, 17.957], [-7.606, 7.274, 17.963], [-0.339, 5.208, 17.956], [-3.845, 2.803, 18.656], [-5.297, 6.94, 18.657], [1.985, 4.868, 18.645], [-6.884, 5.234, 19.28], [0.395, 3.172, 19.28], [-1.062, 7.289, 19.276], [-3.71, 8.635, 19.276], [3.573, 6.568, 19.28], [-2.257, 4.508, 19.284], [-4.572, 4.872, 19.938], [-6.028, 8.993, 19.928], [1.252, 6.926, 19.93], [-4.453, 10.731, 20.574], [-1.545, 2.485, 20.576], [-2.999, 6.613, 20.573], [-1.768, 9.314, 20.577], [-7.596, 7.254, 20.579], [-0.316, 5.192, 20.581], [-5.295, 6.933, 21.22], [1.985, 4.868, 21.21], [-3.842, 2.807, 21.221], [3.566, 6.591, 21.894], [-2.266, 4.529, 21.894], [-3.712, 8.66, 21.894], [-6.882, 5.213, 21.893], [0.392, 3.144, 21.896], [-1.058, 7.269, 21.895], [-4.571, 4.877, 22.648], [-6.029, 8.994, 22.62], [1.249, 6.922, 22.637], [-7.623, 7.27, 23.233], [-0.359, 5.227, 23.241], [-1.784, 9.339, 23.227], [-4.429, 10.719, 23.234], [-1.536, 2.45, 23.232], [-2.969, 6.584, 23.234]]}, "structure_relaxed_in_r2scan": {"lattice_angstrom": [[4.37, 6.18, 0.0], [-8.74, 6.18, 0.0], [0.691, 3.955, 42.056]], "species": ["V", "V", "V", "Si", "Si", "Si", "Si", "Si", "Si", "Si", "Si", "Si", "V", "V", "V", "V", "V", "V", "Si", "Si", "Al", "Al", "Al", "Al", "Sb", "Sb", "Sb", "Sb", "Sb", "Sb", "Al", "Al", "Al", "Al", "Sb", "Al", "Sb", "Al", "Sb", "Sb", "Sb", "Al", "Sb", "Al", "Al", "Al", "Al", "Al", "Sb", "Sb", "Sb", "Al", "Al", "Al", "Sb", "Sb", "Sb", "Al", "Al", "Al", "Sb", "Sb", "Sb", "Al", "Al", "Al", "Sb", "Sb", "Sb", "Al", "Al", "Al", "Sb", "Sb", "Sb", "Al", "Al", "Al", "Sb", "Sb", "Sb", "Sb", "Al", "Sb", "Sb", "Al", "Al", "Al", "Al", "Al", "Sb", "Sb", "Sb", "Sb", "Sb", "Sb", "Al", "Al", "Al", "Si", "Si", "Si", "V", "V", "V", "V", "V", "V", "Si", "Si", "Si", "Si", "Si", "Si", "Si", "Si", "Si", "V", "V", "V", "Si", "Si", "Si", "Si", "Si", "Si", "Si", "Si", "Si", "V", "V", "V", "V", "V", "V", "Si", "Si", "Si", "Si", "Si", "Si", "Si", "Si", "Si", "V", "V", "V", "Si", "Si", "Si", "Si", "Si", "Si", "Si", "Si", "Si", "V", "V", "V", "V", "V", "V", "Si", "Si", "Si", "Si", "Si", "Si", "Si", "Si", "Si"], "cartesian_positions_angstrom": [[-0.172, 5.039, -18.188], [-7.46, 7.107, -18.172], [-1.601, 9.154, -18.149], [-4.621, 11.491, -17.551], [-4.449, 4.781, -17.552], [1.356, 6.782, -17.484], [-3.154, 7.398, -17.465], [-1.692, 3.291, -17.447], [-5.913, 8.868, -17.453], [-6.724, 5.059, -16.857], [0.553, 3.03, -16.784], [-0.898, 7.036, -16.693], [-1.002, 1.138, -16.284], [-3.722, 2.776, -16.284], [-5.127, 6.804, -16.253], [-3.935, 9.471, -16.232], [-2.519, 5.292, -16.185], [2.196, 4.764, -16.152], [-7.441, 7.127, -15.608], [-1.636, 9.233, -15.573], [1.162, 6.97, -14.856], [-3.086, 7.466, -14.671], [-5.877, 8.748, -14.548], [-1.784, 2.966, -14.547], [-4.539, 11.436, -14.405], [-4.464, 4.862, -14.35], [0.184, 4.658, -14.146], [-2.239, 7.611, -12.075], [-6.449, 7.801, -12.043], [-2.157, 1.742, -12.043], [0.051, 6.253, -11.978], [0.016, 0.18, -11.956], [-4.405, 6.055, -11.854], [-2.27, 9.201, -9.893], [-4.357, 10.864, -9.86], [-6.527, 9.31, -9.842], [0.035, 4.674, -9.814], [-2.167, 3.142, -9.777], [-4.437, 4.519, -9.73], [-2.214, 7.71, -7.662], [-6.549, 7.751, -7.66], [-8.72, 6.185, -7.646], [2.203, 7.723, -7.636], [-4.399, 6.172, -7.632], [0.0, 6.199, -7.634], [-2.185, 9.27, -5.463], [-6.555, 9.27, -5.463], [-2.185, 3.09, -5.463], [-4.37, 4.635, -5.463], [-4.37, 10.816, -5.463], [0.0, 4.635, -5.463], [-4.37, 6.18, -3.278], [-4.37, 12.361, -3.278], [0.0, 6.18, -3.278], [-2.185, 7.725, -3.278], [-6.555, 7.725, -3.278], [2.185, 7.725, -3.278], [-2.185, 9.27, -1.092], [-6.555, 9.27, -1.092], [-2.185, 3.09, -1.092], [-4.37, 4.635, -1.092], [-4.37, 10.816, -1.092], [0.0, 4.635, -1.092], [-4.37, 6.18, 1.092], [-8.74, 6.18, 1.092], [0.0, 6.18, 1.092], [-2.185, 7.725, 1.092], [-6.555, 7.725, 1.092], [2.185, 7.725, 1.092], [-2.185, 9.27, 3.278], [-6.555, 9.27, 3.278], [-2.185, 3.09, 3.278], [-4.37, 4.635, 3.278], [-4.37, 10.816, 3.278], [0.0, 4.635, 3.278], [-4.37, 6.18, 5.463], [-8.74, 6.18, 5.463], [0.0, 6.18, 5.463], [-2.185, 7.725, 5.463], [-6.555, 7.725, 5.463], [2.185, 7.725, 5.463], [-4.408, 10.722, 7.566], [-2.155, 9.324, 7.588], [-4.323, 4.656, 7.65], [-0.006, 4.632, 7.647], [-2.164, 3.059, 7.69], [2.126, 3.039, 7.691], [-4.343, 6.375, 9.7], [-4.367, 12.2, 9.74], [0.001, 6.266, 9.752], [-2.131, 7.887, 9.8], [-6.645, 7.69, 9.917], [-2.103, 1.511, 9.899], [-4.367, 4.946, 12.009], [-4.405, 10.712, 12.068], [-0.441, 5.276, 12.197], [-1.804, 9.04, 12.232], [-1.526, 2.269, 12.457], [-7.485, 7.588, 12.545], [1.984, 4.902, 13.285], [0.562, 8.807, 13.36], [-5.208, 7.032, 13.377], [-6.874, 5.273, 13.976], [-2.27, 4.473, 14.004], [-3.661, 8.696, 14.016], [-1.102, 7.278, 14.032], [3.645, 6.54, 14.068], [0.349, 3.233, 14.077], [-6.039, 9.005, 14.606], [1.283, 6.905, 14.618], [-4.57, 4.881, 14.83], [-2.997, 6.576, 15.224], [-1.783, 9.387, 15.268], [-1.536, 2.421, 15.284], [-7.593, 7.335, 15.293], [-4.422, 10.677, 15.301], [-0.357, 5.261, 15.324], [-3.853, 2.816, 15.958], [1.986, 4.878, 15.891], [-5.283, 6.943, 15.976], [-3.708, 8.679, 16.595], [3.583, 6.607, 16.604], [-2.274, 4.548, 16.608], [-1.068, 7.267, 16.596], [-6.872, 5.216, 16.602], [0.389, 3.145, 16.607], [-4.571, 4.878, 17.296], [-6.021, 9.01, 17.218], [1.252, 6.928, 17.213], [-4.432, 10.717, 17.943], [-1.539, 2.467, 17.947], [-2.985, 6.601, 17.946], [-1.791, 9.342, 17.947], [-7.604, 7.289, 17.952], [-0.337, 5.221, 17.944], [-3.846, 2.807, 18.646], [-5.296, 6.949, 18.65], [1.985, 4.877, 18.636], [-6.889, 5.245, 19.279], [0.393, 3.179, 19.271], [-1.064, 7.296, 19.276], [-3.708, 8.643, 19.276], [3.577, 6.577, 19.271], [-2.253, 4.513, 19.276], [-4.569, 4.879, 19.925], [-6.027, 9.001, 19.922], [1.255, 6.935, 19.916], [-4.452, 10.74, 20.574], [-1.541, 2.492, 20.577], [-2.995, 6.619, 20.579], [-1.774, 9.322, 20.578], [-7.602, 7.259, 20.577], [-0.322, 5.198, 20.579], [-5.295, 6.936, 21.219], [1.981, 4.879, 21.208], [-3.843, 2.817, 21.212], [3.565, 6.603, 21.902], [-2.267, 4.536, 21.902], [-3.716, 8.667, 21.906], [-6.879, 5.216, 21.904], [0.398, 3.149, 21.909], [-1.048, 7.277, 21.902], [-4.57, 4.879, 22.658], [-6.026, 8.998, 22.631], [1.254, 6.933, 22.648], [-7.616, 7.26, 23.248], [-0.353, 5.229, 23.25], [-1.782, 9.344, 23.251], [-4.437, 10.739, 23.238], [-1.537, 2.464, 23.25], [-2.964, 6.591, 23.248]]}}], "notes_on_the_results": {"notes": ["the search could add or remove atoms at the chemical potentials given, as if from a reservoir, and the interface energy includes what that gained; had the two crystals been their only source, with pure elements left over, the same cells would give 1.59 J/m², or less if those elements reacted in turn"]}, "run_times": ["structure search with the learned potential PET-MAD, 2 runs (110 to 171 atoms): 604 to 811 s each on 16 vCPUs (Intel Xeon).", "r²SCAN relaxation in our DFT code, 2 runs (110 to 171 atoms): 53 to 236 s each on 16 vCPUs (AMD EPYC).", "r²SCAN single point in our DFT code (110 atoms): 487 s on 16 vCPUs (Intel Xeon).", "r²SCAN single point in our DFT code (171 atoms): 574 s on 16 vCPUs (Intel Xeon)."]}